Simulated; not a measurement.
{"material": "amorphous Hf₄₁Si₃₂Al₂₇ oxide", "nominal_atomic_percent": {"Al": 9.42, "Hf": 14.31, "O": 65.1, "Si": 11.17}, "how_its_cells_were_made": "The learned potential PET-MAD-S 1.6 cooled 6 melts of about 101 atoms (starting temperature 4200 to 4500 K) at 92 to 98 K/ps, with its pressure corrected to DFT's, to 45% of their starting temperature, and then to 300 K in a few ps. VASP, in r²SCAN+rVV10 without spin, then relaxed each glass's atoms and volume at 0 K. Springs kept the hot anions from pairing. So fast a quench leaves more disorder than a real glass has, and the composition may really crystallise or unmix.", "cell": "Number 6 of 6. One cell's values scatter about the glass's.", "atoms_in_the_cell": {"Al": 10, "Hf": 14, "O": 65, "Si": 11}, "structure": {"method": "A learned potential's quench, last relaxed in r²SCAN+rVV10 by our DFT code.", "cubic_cell_side_angstrom": 10.986, "positions_angstrom": {"Al": [[3.76, 6.05, 1.96], [3.17, 8.25, 6.05], [10.16, 6.12, 9.46], [7.05, 5.37, 2.64], [0.08, 1.88, 3.63], [8.98, 9.21, 5.97], [7.27, 5.85, 10.35], [9.48, 1.16, 0.84], [10.88, 9.88, 10.32], [7.93, 7.29, 7.76]], "Hf": [[2.03, 7.4, 8.61], [9.54, 4.15, 1.27], [8.39, 2.95, 9.02], [3.92, 0.67, 0.14], [4.82, 5.88, 4.7], [7.46, 1.17, 6.35], [10.76, 7.39, 2.22], [4.24, 0.05, 5.08], [1.59, 5.1, 3.8], [10.95, 6.83, 6.12], [0.0, 0.96, 6.57], [0.56, 3.82, 7.93], [1.51, 5.05, 0.46], [2.18, 8.74, 0.72]], "O": [[0.07, 0.69, 10.93], [10.83, 9.06, 5.52], [2.84, 10.46, 1.26], [7.49, 2.19, 4.67], [10.4, 5.87, 0.23], [1.09, 10.83, 7.73], [3.36, 7.9, 10.25], [1.32, 2.36, 9.11], [2.47, 9.58, 5.06], [10.96, 7.14, 8.26], [3.5, 0.41, 6.87], [0.36, 3.35, 0.31], [5.43, 10.15, 1.02], [5.72, 4.39, 5.62], [1.45, 2.94, 3.86], [7.21, 4.27, 9.68], [3.13, 6.42, 3.68], [10.1, 2.02, 2.21], [0.56, 0.36, 4.47], [8.9, 2.57, 10.96], [6.97, 5.91, 7.36], [10.98, 4.98, 2.39], [7.81, 5.41, 1.03], [1.63, 6.87, 1.36], [0.35, 6.71, 4.14], [3.67, 1.83, 4.57], [2.59, 4.59, 2.11], [6.53, 8.36, 2.43], [2.53, 2.05, 0.4], [7.9, 9.08, 4.62], [3.05, 4.36, 5.18], [6.0, 0.08, 5.92], [8.41, 4.53, 5.6], [1.34, 9.05, 9.78], [8.49, 6.82, 9.4], [0.41, 4.9, 6.24], [9.05, 7.43, 6.4], [0.85, 9.02, 3.02], [7.2, 3.08, 7.29], [6.96, 9.89, 9.98], [4.68, 7.59, 5.63], [1.92, 7.16, 6.53], [10.06, 2.31, 7.65], [5.83, 6.77, 10.27], [9.17, 0.02, 6.2], [1.29, 5.32, 9.36], [4.69, 9.94, 3.49], [3.71, 6.22, 8.53], [5.28, 5.36, 2.65], [3.64, 5.56, 0.17], [5.88, 1.23, 10.87], [6.95, 6.48, 4.09], [1.55, 2.41, 6.38], [3.27, 0.03, 9.45], [10.88, 8.87, 0.77], [8.13, 0.09, 1.01], [3.08, 9.01, 7.68], [8.9, 7.44, 2.76], [8.33, 4.08, 3.05], [9.82, 4.47, 8.81], [9.55, 10.07, 9.3], [10.01, 2.58, 4.82], [7.81, 9.13, 7.61], [4.02, 7.94, 1.75], [7.79, 0.83, 8.44]], "Si": [[6.72, 10.88, 0.26], [8.6, 3.34, 4.52], [8.04, 10.23, 8.83], [4.28, 6.55, 10.0], [7.04, 4.55, 6.52], [5.1, 9.07, 2.23], [1.1, 2.03, 10.65], [2.7, 10.59, 8.0], [7.58, 7.92, 3.58], [2.53, 2.82, 5.12], [0.94, 9.7, 4.46]]}}, "density": {"method": "The volume that VASP's r²SCAN+rVV10 gave after the learned potential's quench.", "known_error": "It was 4% from the measured density (root mean square) in 45 oxide glasses and dense films.", "g_per_cm3": 5.16}, "thermal_conductivity": {"method": "Calculated by the harmonic theory of Allen and Feldman, in r²SCAN+rVV10 without spin, by our plane-wave PAW DFT code. That relaxed the cell's atoms again at its volume, to 0.003 eV/Å, and found its force constants by perturbation theory, at 500 eV and Γ. They were interpolated to 4×4×4 wavevectors, with the long-ranged forces of the Born charges. A mode's diffusivity sums its couplings to the others by the heat flux, and we gave that sum's delta function a Gaussian's standard deviation of 1.4 meV, which is four spacings of the lower half of the modes. The modes have Bose–Einstein statistics, and the structure is frozen at every temperature. Anharmonicity, the long free paths of sound waves, any electrons' heat and a film's interfaces are left out.", "known_error": "It usually reads low, and it failed its check on films. For about 55 bulk oxide glasses at room temperature, it gave a median 0.8 of the measured value, and 0.65 to 1.1 for eight in ten. About a quarter of those were measured as diffusivities, which we multiplied by our own heat capacities. For 19 oxide and nitride films the median was 0.8 too, but that range was 0.5 to 1.6, and it predicted the changes between one laboratory's films no better than assuming none. In–Zn and In–Ga–Zn oxides read 0.45 to 0.75, and no oxide of Hf or Zr could be checked. Other temperatures are nearly unchecked, and the cold values can be much lower still, as Si₃N₄'s was at 100 K.", "at_300_k_w_per_m_k": 0.656, "along_x_y_and_z_at_300_k_w_per_m_k": [0.631, 0.651, 0.686], "by_temperature_w_per_m_k": {"100 K": 0.312, "150 K": 0.436, "200 K": 0.531, "250 K": 0.602, "300 K": 0.656, "400 K": 0.729, "500 K": 0.774, "600 K": 0.802}}, "dielectric_response": {"method": "Perturbation theory in r²SCAN+rVV10 by our DFT code, on a shifted 2×2×2 mesh, with the ions' part from the harmonic modes at Γ. One soft mode can dominate that part in a cell.", "known_error": "These weren't themselves checked against measurements. In 356 oxide cells both constants were a median 2% above those of a method in VASP, whose static constant erred by about 25% against measured oxides. That one was 1.6 to 1.8 times too high for five of nine films with much La or Zr, and only 0.4 to 0.6 of the four highest measured constants, those of Nb₂O₅, SrTa₂O₆, LaLuO₃ and a bismuth borate.", "electronic_dielectric_constant": 3.03, "static_dielectric_constant": 8.93, "mean_born_charges_e": {"Al": 2.82, "Hf": 4.46, "O": -1.97, "Si": 3.38}}, "run_times": ["r²SCAN+rVV10 relaxation, perturbation theory with a field and Allen–Feldman sums in our DFT code (100 atoms): 623 s on 16 vCPUs (AMD EPYC)."]}